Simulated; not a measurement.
{"formula": "La6ReO12", "space_group": "R-3", "property": "Bader charges", "method": {"name": "r²SCAN, with Bader's analysis of the density", "program": "our DFT code", "known_error": "In our tests on over 100 crystals, our DFT code's and VASP's mean charges of an element differed by 0.01 e in the median, and by about 0.3 e at most, in perchlorates, where our DFT code's match a calculation with all the electrons."}, "notes": ["Sites are numbered by element in the order of the structure's list, and are given only where an element's atoms differ by 0.05 e or more.", "A Bader charge is not an oxidation state: in a salt it's usually smaller, and in an alloy it also counts how the atoms share the space.", "Our own script averages the atoms' charges, and gives any maximum of the density on a bond between two like atoms of a non-metal or metalloid to those atoms.", "The values leave out spin–orbit coupling.", "The remaining notes are on the crystal's structure and ground state.", "The magnetic orders were compared without spin–orbit coupling, which is strong on Re, and can change which is lowest.", "r²SCAN can choose the wrong magnetic order, or give one to a crystal that really has none."], "caution": "The crystal's structure or ground state is in some doubt; see the notes after the results.", "structure": {"cell": {"a": 10.309, "c": 9.916}, "sites": [["La", "18f", 0.0479, 0.2558, 0.6491], ["Re", "3a", 0, 0, 0], ["O", "18f", 0.0374, 0.2278, 0.4046], ["O", "18f", 0.0406, 0.1763, 0.8956]], "relaxed_in": "r²SCAN", "starting_structure": "a calculated one from the Alexandria database"}, "values": {"mean_charges_e": {"La": 2.13, "Re": 2.84, "O": -1.3}, "charges_of_unlike_sites_e": {"O1": -1.37, "O2": -1.24}, "mean_basin_volumes_Å3": {"La": 18.9, "Re": 10.0, "O": 15.0}}, "ground_state": {"method": "r²SCAN", "program": "our DFT code", "energy_above_hull_meV_per_atom": 13, "magnetic_order": "ferromagnetic", "kind_of_order_is_decided_in_this_method": false}, "notes_on_the_results": {"notes": ["The remaining notes are on the crystal's structure and ground state.", "The magnetic order is undecided, since the lowest states are too close to rank with confidence.", "The gap depends on the order: in r²SCAN and on the same k-points, another state, with opposed spins and no net moment, has a gap that is 0.06 eV wider.", "Without a U, the gap in r²SCAN of a compound with moments on an open d shell can be several times too narrow."]}, "run_times": {"this_property": ["Our DFT code, r²SCAN single point with Bader charges (19 atoms, 160 k-points, spin-polarised): 38 s on 16 vCPUs (Intel Xeon)."]}}